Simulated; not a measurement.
{"title": "Hf dissolved in Ag", "series": ["Guests in Ag, on the host's site", "Hf in elemental metals, on the host's site"], "method": "Plane-wave PAW DFT in our DFT code, in a neutral periodic cell of the ideal crystal, of fixed size, at 0 K, with no zero-point energy or spin–orbit coupling. The learned potential PET-MAD-S 1.6 proposed starting structures, and gives none of the values. r²SCAN relaxed them with quicker settings: a 2×2×2 k-mesh, a smearing of 0.2 eV, coarser grids, larger cores for a host's late metals, and plane waves that fade out around 390 eV. r²SCAN's energies are single points at those structures, on a 6×6×6 mesh (interpolated from a coarser one) with that cutoff at 450 eV and a search for lower electronic and magnetic states, and are extrapolated from a smearing of 0.1 eV to none. PBEsol, RPBE and optB86b-vdW gave single points on the coarse mesh, with spin only where r²SCAN has moments and with those structures stretched to each one's own lattice, and take r²SCAN's correction for the mesh.", "definitions": "A solution energy is that of putting one guest atom in the crystal, and is positive where that costs energy. The guest comes from hexagonal close-packed Hf. A removed host atom joins the host. A relaxation volume is by how much the defect would swell a free crystal, from the cell's pressure. The strain energy is roughly what that swelling would take off the solution energy, and hasn't been taken off. A route's highest saddle includes the making of any vacancy, and so is its activation energy in equilibrium, along its easiest direction. Routes and sites that aren't listed aren't compared, and may be lower.", "known_errors": "These solution energies haven't been checked against measurements. In metals, solutes' activation energies by vacancies were on average 6% off the measured ones, and their differences 74%. That misses our mark for the differences. In tests, a final mesh 1.6 times as dense moved 9 solution energies by 0.03 eV on average (0.9% of their size, and 0.06 eV at most). Cells of twice the size moved 15 solution energies by 0.05 eV on average (1.4% of their size, and 0.19 eV at most). VASP in our DFT code's place moved 9 solution energies by 0.01 eV on average (0.3% of their size, and 0.03 eV at most).", "host": {"name": "Ag", "structure": "face-centred cubic", "space_group": "Fm-3m (225)", "r²SCAN lattice constants, Å": [4.105, 4.105, 4.105], "r²SCAN bulk modulus, GPa": 104, "supercell": "108 sites, at least 12.31 Å from their images"}, "sites": {"on the Ag site": {"solution energy, eV": {"r²SCAN": 0.61, "PBEsol": -0.14, "RPBE": 0.6, "optB86b-vdW": 0.21}, "agreement": "r²SCAN, PBEsol, RPBE and optB86b-vdW put it from -0.14 to 0.61 eV, a spread of 123% of r²SCAN's value, and differ on its sign.", "in r²SCAN": {"guest's nearest atoms' distances, Å": {"Ag": [2.91, 2.91, 2.91, 2.91, 2.91, 2.91, 2.91, 2.92, 2.92, 2.92, 2.92, 2.92]}, "guest's Bader charge, e": 1.67, "guest's Bader volume, Å³": 14.5, "guest's moment, μB": 0.0, "relaxation volume, Å³": 3.1, "those distances in the perfect crystal, Å": {"Ag": [2.9, 2.9, 2.9, 2.9, 2.9, 2.9, 2.9, 2.9, 2.9, 2.9, 2.9, 2.9]}, "guest's distance from the site, Å": 0.0, "largest move of a host atom, Å": 0.01, "strain energy of the fixed cell, eV": 0.0, "atoms around the guest (x y z from it, Å)": "Ag 0.00 2.06 2.06; Ag 0.00 2.06 -2.06; Ag 2.06 -2.06 0.00; Ag -2.06 0.00 2.06; Ag 0.00 -2.06 2.06; Ag 0.00 -2.06 -2.06; Ag -2.06 -2.06 0.00; Ag 2.06 0.00 2.06; Ag -2.06 0.00 -2.06; Ag 2.06 0.00 -2.06; Ag 2.06 2.06 0.00; Ag -2.06 2.06 0.00"}}}, "compared": {"each route's highest saddle over the guest on its lowest site, eV": {"by vacancies": {"r²SCAN": 1.75, "PBEsol": 2.05, "RPBE": 1.54, "optB86b-vdW": 1.92}}}, "run_times": ["r²SCAN relaxation of the perfect supercell, in our DFT code (108 atoms): 87 s on 16 vCPUs (AMD EPYC).", "r²SCAN single points at the full cutoff, on the fine mesh with a search for lower electronic states, and on the coarse mesh, in our DFT code, 2 runs (108 atoms): 41 to 44 s each on one H100.", "single points in PBEsol, RPBE, optB86b-vdW, in our DFT code, 2 runs (108 atoms): 11 to 12 s each on one H100.", "relaxations of a reference crystal or molecule in each functional, in our DFT code, 4 runs (1 to 2 atoms): 9 to 24 s each on 8 vCPUs (AMD EPYC, Intel Xeon).", "a search for single sites' forms with the learned potential PET-MAD-S 1.6, which only proposes structures (108 atoms): 60 s on 4 vCPUs (AMD EPYC).", "r²SCAN relaxations of one site, in our DFT code (108 atoms): 93 s on 8 vCPUs (AMD EPYC 9755)."]}